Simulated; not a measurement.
{"formula": "Ca3Y3MgS8", "space_group": "R-3m", "property": "Bader charges", "method": {"name": "r²SCAN, with Bader's analysis of the density", "program": "our DFT code", "known_error": "In our tests on over 100 crystals, our DFT code's and VASP's mean charges of an element differed by 0.01 e in the median, and by about 0.3 e at most, in perchlorates, where our DFT code's match a calculation with all the electrons."}, "notes": ["A Bader charge is not an oxidation state: in a salt it's usually smaller, and in an alloy it also counts how the atoms share the space.", "Our own script averages the atoms' charges, and gives any maximum of the density on a bond between two like atoms of a non-metal or metalloid to those atoms.", "Electrons between the atoms, as in an electride, count as an atom's unless the density has a maximum there."], "values": {"mean_charges_e": {"Ca": 1.49, "Y": 1.96, "Mg": 1.71, "S": -1.51}, "mean_basin_volumes_Å3": {"Ca": 13.2, "Y": 14.7, "Mg": 5.8, "S": 31.8}}, "structure": {"cell": {"a": 7.829, "c": 19.513}, "sites": [["Ca", "9d", 0.5, 0, 0.5], ["Y", "9e", 0.5, 0, 0], ["Mg", "3a", 0, 0, 0], ["S", "6c", 0, 0, 0.252], ["S", "18h", 0.1614, 0.8386, 0.0772]], "relaxed_in": "r²SCAN", "starting_structure": "a calculated one from the Alexandria database"}, "ground_state": {"method": "r²SCAN", "program": "our DFT code", "energy_above_hull_meV_per_atom": 29, "magnetic_order": "none"}, "notes_on_the_results": {"notes": ["The remaining notes are on the crystal's structure and ground state.", "The ground state's Fermi level lies about 0.6 eV above a gap of about 2.0 eV, with 1 electron between them for every 15 atoms."]}, "run_times": {"this_property": ["Our DFT code, r²SCAN single point with Bader charges (15 atoms, 320 k-points): 10 s on 16 vCPUs (AMD EPYC)."]}}